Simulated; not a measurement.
{"formula": "Sr3MgRe2N6", "space_group": "P-3m1", "property": "refractive index and optical absorption", "method": {"name": "r²SCAN by independent particles, moved to HSE06's gap, without excitons, local fields, phonons or spin–orbit coupling", "program": "dft", "known_error": "In our tests on 54 crystals with direct gaps over 1.2 eV, it missed the refractive index measured below the gap by 3% on average, while Abbe numbers were about a quarter too high, and absorption near the edge was often only half the measured."}, "notes": ["If p, d or f levels of Re form a band edge, spin–orbit coupling mixes them, which can brighten a weak or forbidden transition, though not one that parity forbids, and can shrink the spread between polarisations.", "The onsets share the error of HSE06's gap. In our tests on 150 semiconductors to which it gave 1 to 4 eV, HSE06 missed the measured gap by 0.3 eV on average, and was up to about 1 eV too narrow in ionic ones.", "The remaining notes are on the crystal's structure and ground state.", "The gap in r²SCAN is typically 20 to 30% too narrow, by our tests."], "caution": "Some of these results are doubtful; see the notes after them.", "structure": {"cell": {"a": 5.977, "c": 6.718}, "sites": [["Sr", "1a", 0, 0, 0], ["Sr", "2d", "1/3", "2/3", 0.302], ["Mg", "1b", 0, 0, 0.5], ["Re", "2d", "1/3", "2/3", 0.768], ["N", "6i", 0.1666, 0.8334, 0.7054]], "relaxed_in": "r²SCAN", "starting_structure": "a calculated one from the Alexandria database"}, "values": {"refractive_index_at_long_wavelengths": 2.36, "electronic_permittivity": 5.57, "refractive_index_at_589_nm": 2.53, "refractive_index_at_589_nm_by_polarisation": {"across c": 2.57, "along c": 2.45}, "birefringence_at_long_wavelengths": 0.119, "birefringence_at_589_nm": 0.124, "abbe_number": null, "onset_of_direct_absorption_at_1_per_μm_eV": 2.29, "onset_above_band_gap_eV": 0.23, "onset_of_direct_absorption_at_10_per_μm_eV": 3.58, "direct_absorption_at_589_nm_per_μm": 0, "efficiency_of_an_ideal_solar_cell_0.5_μm_thick_by_direct_absorption_percent": 12.6}, "ground_state": {"method": "r²SCAN", "program": "dft", "energy_above_hull_meV_per_atom": 0, "magnetic_order": "none"}, "notes_on_the_results": {"notes": ["Every transition is moved up by 0.65 eV, which makes the least direct gap 2.17 eV, as in HSE06. The band gap in HSE06 is 2.06 eV, and without phonons nothing is absorbed between the two.", "The transition across r²SCAN's least direct gap, at A, is weak: its Kane energy 2|p|²/m is 0.26 eV, as a mean over polarisations (0.39 across c and 0.00 along c). That is summed over the 2 transitions within about 0.03 eV of the lowest. The first transition at that point whose mean Kane energy is 1 eV or more lies 1.66 eV higher.", "Some polarisation reaches 1 per μm at 2.21 eV, and at 2.85 eV all of them do, a spread of 0.64 eV. By axis, it is first reached at 2.21 eV across c and 2.85 eV along c. In between, the strongest absorption falls back to 1.3 per μm, at 2.72 eV.", "Up to 9 eV, the mean ε₂, smoothed by 0.1 eV, has peaks of 7.0 at 5.4 eV and 8.0 at 6.4 eV.", "The mean index rises by 0.1144 from 656 to 486 nm, for an Abbe number of 13.4, which doesn't count, since the crystal absorbs at or near those wavelengths.", "Sunlight (AM1.5G) offers 13.3 mA/cm² above the band gap of 2.06 eV, of which a film 500 nm thick on a mirror, with no reflection at its front, absorbs 7.8 by direct transitions. With only the radiative loss of a perfect absorber with that gap, a film's efficiency would be 12.6%.", "Spin–orbit coupling, which is left out, narrows the least direct gap by 0.06 eV, and may move the onsets by as much."]}, "run_times": {"this_property": ["HSE06 single point with band energies (12 atoms, 100 k-points, bands at 2 k-points): 39 s on 16 vCPUs (Intel Xeon).", "r²SCAN single point with independent-particle optics (12 atoms, 5×5×5 k-mesh, 118 bands, k·p interpolation between the k-points): 26 s on 4 vCPUs (AMD EPYC).", "r²SCAN single point with independent-particle optics (12 atoms, 5×5×5 k-mesh, 1 k-point for the optics, 44 empty bands): 9 s on 4 vCPUs (AMD EPYC).", "Together these used 13 vCPU-minutes."]}}